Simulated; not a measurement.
{"formula": "YbPdSb", "space_group": "F-43m", "property": "Mössbauer parameters", "of": {"nucleus": "121Sb"}, "method": {"name": "r²SCAN", "program": "dft", "known_error": "In our tests its isomer shifts missed 16 measured ones by 0.5 mm/s on average, and its quadrupole couplings missed 83 measured ones of various elements, three of them Sb's, by 10% in the median."}, "notes": ["The parameters are for atoms at rest. Velocities are for the γ ray of 37.13 keV.", "The hyperfine field rests on the calculated magnetic order, leaves out its orbital and dipolar parts, and isn't given as a value. At Sb in Pd₂MnSb it was 15% too large (Phys. Rev. C 13, OSTI 7362589).", "The isomer shift is against InSb, from the density at the nucleus by a straight line that is fitted to the measured shifts of 16 sites. In our tests that line put InSb itself at +0.47 mm/s, and not at zero. How well it ranks similar crystals hasn't been tested.", "The values leave out spin–orbit coupling.", "The remaining notes are on the crystal's structure and ground state.", "A real form can lie above another if it is made at high pressure or temperature. DFT can also misrank two forms, as r²SCAN puts rutile above anatase, and hcp Co above bcc.", "r²SCAN binds trivalent Yb too weakly, by about 0.6 eV for each Yb atom beyond its usual error, and divalent YbCl₂ by 0.4, in our tests against measurement. It also puts Yb's filled 4f levels too high, which narrows the gap of a compound of divalent Yb or closes it.", "r²SCAN can give a metal moments that are too large, or that the real one lacks, and can choose the wrong order."], "caution": "The crystal's structure or ground state is in some doubt; see the notes after the results.", "values": {"sites": {"Sb": {"isomer_shift_mm_per_s": 1.44, "quadrupole_coupling_mm_per_s": 0, "contact_hyperfine_field_T": null}}}, "structure": {"cell": {"a": 6.57}, "sites": [["Yb", "4a", 0, 0, 0], ["Pd", "4c", 0.25, 0.25, 0.25], ["Sb", "4b", 0.5, 0.5, 0.5]], "relaxed_in": "r²SCAN", "starting_structure": "a measured one from the Crystallography Open Database"}, "ground_state": {"method": "r²SCAN", "program": "dft", "energy_above_hull_meV_per_atom": 29, "magnetic_order": "ferromagnetic"}, "notes_on_the_results": {"notes": ["At Sb the calculation gives a contact hyperfine field of −0.1 T, counted as positive along the crystal's net spin moment.", "By Löwdin's projections, Sb's valence shell holds 1.40 s and 3.60 p electrons. These counts move charge from anions to cations, so they compare only between sites with like neighbours, and to about 0.03 electron. In a few test crystals an s electron was worth about −19 mm/s of shift, and a p electron +1.", "The remaining notes are on the crystal's structure and ground state.", "Its volume ends 5% larger than in the measured structure from which it began, which is beyond the usual error.", "The crystal lies 29 meV per atom above another structure of this formula, one from the Materials Project in space group Pnma.", "Spin–orbit coupling takes the ground state's density of states at the Fermi level from 2.14 to 3.67 per eV per atom. So large a change may come from a sharp peak, and is then unreliable.", "Spin–orbit coupling takes the ground state's largest spin moment from 0.47 to 0.30 μB."]}, "run_times": {"this_property": ["r²SCAN single point with electric field gradients (3 atoms, 24×24×24 k-mesh, spin-polarised): 90 s on 16 vCPUs (AMD EPYC).", "r²SCAN single point with electric field gradients (3 atoms, 18×18×18 k-mesh, spin-polarised): 2.4 min on 4 vCPUs (AMD EPYC).", "r²SCAN single point (3 atoms, 14×14×14 k-mesh, spin-polarised): 1.7 min on 4 vCPUs (AMD EPYC).", "Together these used 41 vCPU-minutes."]}}